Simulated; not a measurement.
{"formula": "Rh2S3", "space_group": "Pbcn", "property": "the gap and the moments in a hybrid functional", "method": {"name": "a hybrid functional, starting from the crystal as relaxed in r²SCAN", "program": "dft", "settings": {"hybrid": "B3LYP"}, "run_in": "B3LYP", "as_run": ["The DFT code calculated the crystal as relaxed in r²SCAN, with no atom moved, in B3LYP, which has 20% exact exchange at every range, with parameters fitted to molecules."], "in_general": "Bands and any moments are made self-consistent in the hybrid from the ground state's magnetic order, with atoms held and without spin–orbit coupling. The less a crystal screens, the more exact exchange it needs. In our tests against 125 nonmagnetic solids' measured gaps, HSE06 was mostly nearer where PBE0 gave under 5 eV, which averaged 0.5 too wide. PBE0 was nearer above. Beyond 6.5 eV both fell short. The DFT code gives the levels and the moments, and our own scripts find the band edges among them."}, "notes": ["The DFT code calculated the crystal as relaxed in r²SCAN, with no atom moved, in B3LYP, which has 20% exact exchange at every range, with parameters fitted to molecules."], "structure": {"cell": {"a": 8.513, "b": 6.005, "c": 6.163}, "sites": [["Rh", "8d", 0.1064, 0.2487, 0.0327], ["S", "4c", 0, 0.548, 0.25], ["S", "8d", 0.1515, 0.1092, 0.3935]], "relaxed_in": "r²SCAN", "starting_structure": "a measured one from the Crystallography Open Database"}, "values": {"band_gap_by_B3LYP_in_eV": 1.52}, "notes_on_the_results": {"notes": ["Band gap (B3LYP): 1.52 eV, direct, at Γ. r²SCAN's own gap is 0.46 eV, and direct."]}, "run_times": {"this_calculation": ["B3LYP single point (20 atoms, 64 k-points): 6.7 min on 16 vCPUs (AMD EPYC).", "B3LYP single point with band energies (20 atoms, 64 k-points, bands at 1 k-point): 3.4 min on 16 vCPUs (Intel Xeon).", "Together these used 2.7 vCPU-hours."]}}